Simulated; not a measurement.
{"formula": "Ca2Co2RhIr2B4", "space_group": "Fmmm", "property": "electric field gradients and quadrupole couplings", "method": {"name": "r²SCAN", "program": "dft", "known_error": "These runs use's own PAW data, which differ from the ground state's."}, "notes": ["The gradients are for atoms at rest. Vzz is the tensor's principal value of largest size. A coupling is the size of eQVzz/h, for the isotope's tabulated quadrupole moment Q (Stone, IAEA, INDC(NDS)-0833, 2021).", "Spin–orbit coupling is left out, which can move the gradients at and beside Ir. In our tests it moved some heavy elements' by next to nothing, and Bi's in Bi₂Se₃ by over half.", "The remaining notes are on the crystal's structure and ground state.", "r²SCAN puts the magnetic metals Cr, Fe and Co too low in energy beside many of their compounds, so one that has been made can seem unstable, most of all where that element is among its competing phases."], "caution": "Some of these results are doubtful; see the notes after them.", "values": {"sites": {"Ca": {"Vzz_1e21_V_per_m2": -2.71, "asymmetry": 0.69, "isotope": "43Ca", "quadrupole_coupling_size_MHz": 2.67, "highest_NQR_line_MHz": 0.543}, "Co": {"Vzz_1e21_V_per_m2": -2.99, "asymmetry": 0.95, "isotope": "59Co", "quadrupole_coupling_size_MHz": 30.4, "highest_NQR_line_MHz": 5.87}, "Rh": {"Vzz_1e21_V_per_m2": 5.17, "asymmetry": 0.5}, "Ir": {"Vzz_1e21_V_per_m2": 24.0, "asymmetry": 0.17, "Vzz_axis": "at 77° to its shortest bond (to B)", "isotope": "191Ir", "quadrupole_coupling_size_MHz": 473, "highest_NQR_line_MHz": 238}, "B": {"Vzz_1e21_V_per_m2": 0.65, "asymmetry": 0.17, "isotope": "11B", "quadrupole_coupling_size_MHz": 0.64, "highest_NQR_line_MHz": 0.321}}}, "structure": {"cell": {"a": 5.35, "b": 9.724, "c": 10.806}, "sites": [["Ca", "8i", 0, 0, 0.3547], ["Co", "8f", 0.25, 0.25, 0.25], ["Rh", "4a", 0, 0, 0], ["Ir", "8e", 0.25, 0.25, 0], ["B", "16m", 0, 0.1649, 0.1375]], "relaxed_in": "r²SCAN", "starting_structure": "a calculated one from the Open Quantum Materials Database"}, "ground_state": {"method": "r²SCAN", "program": "dft", "energy_above_hull_meV_per_atom": 81, "magnetic_order": "none"}, "notes_on_the_results": {"notes": ["By Löwdin's projections in the DFT code, Ir's d orbitals hold 7.89 electrons, and dxy + dx²−y² − (dxz + dyz)/2 − dz² is −0.32, with z along the axis of Vzz. These counts move charge from anions to cations, so they compare only between sites with like neighbours, and to about 0.03 electron. A positive imbalance makes Vzz more positive, but uneven p orbitals, which aren't counted, often outweigh it.", "The gradient at Ir is less sure than the known error says.", "At Ca, Co, Rh and B, a coarser mesh of k-points may change the gradient by up to a quarter, or by 0.04 × 10²¹ V/m² where it is small.", "Where the asymmetry is near 1, Vzz's sign and axis say little."]}, "run_times": {"this_property": ["r²SCAN single point with electric field gradients (11 atoms, 1,372 k-points): 97 s on 4 vCPUs (Intel Xeon).", "r²SCAN single point with electric field gradients on a coarser k-mesh as a check (11 atoms, 9×9×9 k-mesh): 72 s on 4 vCPUs (Intel Xeon).", "r²SCAN single point (11 atoms, 9×9×9 k-mesh): 9 s on 16 vCPUs (AMD EPYC).", "Together these used 14 vCPU-minutes."]}}